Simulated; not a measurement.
{"formula": "KTbS2", "space_group": "R-3m", "property": "effective masses", "method": {"name": "r²SCAN+rVV10 without spin–orbit coupling or phonons, as the bare bands' conductivity masses, averaged over each edge's carriers at 300 K", "program": "Our DFT code and BoltzTraP2 26.3.1", "known_error": "We have no test with 4f electrons in the core, and in our tests against HSE06 with spin–orbit coupling, r²SCAN's mean masses were 8% off for the electrons of 12 semiconductors and 13% off for the holes of nine, which were mostly too light."}, "notes": ["A carrier's mass is the harmonic mean over directions.", "The distance to the next band is the least at one k-point, among the states within 0.1 eV of the edge.", "Real 4f levels, which are left out, can lie within the gap, and then take the place of a band edge.", "Spin–orbit coupling splits a degenerate valence top, and can make the holes' density-of-states mass lighter.", "Coordinates of k are in the reciprocal axes of the conventional cell.", "The remaining notes are on the crystal's structure and ground state.", "Tb is calculated as trivalent, with its 4f electrons held in the core, so their moment and levels are left out. Its PAW file is pslibrary's, regenerated with an added f projector that was set by agreement with VASP.", "The gap in r²SCAN+rVV10 is usually too narrow, but the 4f levels that are left out, above all Pr's and Tb's, can really lie inside a wide gap, and make the real one narrower still."], "caution": "The crystal's structure or ground state is in some doubt; see the notes after the results.", "structure": {"cell": {"a": 4.037, "c": 21.801}, "sites": [["K", "3a", 0, 0, 0], ["Tb", "3b", 0, 0, 0.5], ["S", "6c", 0, 0, 0.2351]], "relaxed_in": "r²SCAN+rVV10", "starting_structure": "a measured one from the Crystallography Open Database"}, "values": {"electron_mass_mₑ": 0.55, "electron_masses_by_direction_mₑ": {"in the ab plane": 0.49, "along c": 0.71}, "electron_density_of_states_mass_mₑ": 1.4, "effective_density_of_conduction_states_at_300_K_per_cm3": 4e+19, "conduction_bottom_at": "zone-boundary point k = (0, 0.5, 1)", "distance_to_the_next_conduction_band_eV": 2.61, "hole_mass_mₑ": 0.85, "hole_masses_by_direction_mₑ": {"in the ab plane": 0.61, "along c": 3.6}, "hole_density_of_states_mass_mₑ": 1.7, "effective_density_of_valence_states_at_300_K_per_cm3": 5.4e+19, "valence_top_at": "Γ", "distance_to_the_next_valence_band_eV": 0.0}, "ground_state": {"method": "r²SCAN+rVV10", "program": "our DFT code", "energy_above_hull_meV_per_atom": 0, "magnetic_order_without_4f_moments": "none"}, "notes_on_the_results": {"notes": ["Two bands meet at the valence top.", "The remaining notes are on the crystal's structure and ground state.", "Learned potentials relaxed some other structures of this formula and put them higher, and DFT didn't calculate them, so one may still be lower."]}, "run_times": {"this_property": ["Our DFT code, r²SCAN+rVV10 single point with band energies, 6 runs (4 atoms, 108 k-points): from 5 s (bands at 58 k-points) to 8 s (bands at 253 k-points) on 4 vCPUs (AMD EPYC), summing to 37 s.", "BoltzTraP2, band interpolation and Boltzmann transport (4 atoms, 4 bands, 678 irreducible k-points): 36 s on 4 vCPUs (Intel Xeon).", "Together these used 4.9 vCPU-minutes."]}}